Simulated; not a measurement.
{"formula": "LuPuSe2", "space_group": "R-3m", "property": "band gap", "method": {"name": "HSE06, without phonons or spin–orbit coupling", "program": "dft", "known_error": "In our tests HSE06 left no gap in two magnets that are measured to have one of about 1 eV or more."}, "notes": ["The calculation keeps the crystal's symmetry, so it could miss a gap that needs orbitals or charges to order, or atoms to pair.", "The remaining notes are on the crystal's structure and ground state.", "A partly filled 5f shell has several states in r²SCAN, and a calculation can end in one that is up to 0.1 eV per atom above the lowest, with another gap and another ranking of the magnetic orders. In our tests, r²SCAN's volumes for metals with moments on plutonium ran from 6% too small to 10% too large.", "The ground state's moments on plutonium are the spins alone, without the orbital moments that spin–orbit coupling brings. The real moments on plutonium, and their order, may be quite different, and in many such metals they vanish.", "DFT can miss strong correlation in the 5f bands of plutonium, so the real states at the Fermi level may be quite different.", "r²SCAN can give a metal moments that are too large, or that the real one lacks, and can choose the wrong order."], "caution": "Some of these results are doubtful; see the notes after them.", "structure": {"cell": {"a": 3.995, "c": 20.774}, "sites": [["Lu", "3a", 0, 0, 0], ["Pu", "3b", 0, 0, 0.5], ["Se", "6c", 0, 0, 0.2567]], "relaxed_in": "r²SCAN", "starting_structure": "a calculated one from the Alexandria database"}, "values": {"band_gap_eV": 0.0}, "ground_state": {"method": "r²SCAN", "program": "dft", "energy_above_hull_meV_per_atom": 0, "band_gap_eV": 0.0, "band_gap_with_spin_orbit_eV": 0.0, "magnetic_order": "ferromagnetic"}, "notes_on_the_results": {"notes": ["Neither spin has a gap at the Fermi level in HSE06.", "HSE06's state is the lower of two that were found with the d or f orbitals filled differently, by 45 meV per atom."]}, "run_times": {"this_property": ["HSE06 single point with band energies, 3 runs (4 atoms, 196 k-points, bands at 6 k-points, spin-polarised): 3.2 to 14 min each on 16 vCPUs (Intel Xeon), summing to 22 min.", "PBEsol+U single point, 3 runs (4 atoms, 32 k-points, spin-polarised): 5 to 7 s each on 4 vCPUs (Intel Xeon), summing to 19 s.", "PBEsol+U search for the lowest filling of the orbitals (4 atoms, 32 k-points, spin-polarised, light settings): 13 s on 4 vCPUs (Intel Xeon).", "HSE06 single point with band energies, with its SCF unconverged, 2 runs (4 atoms, 196 k-points, bands at 6 k-points, spin-polarised): 2.2 to 3.1 min each on 16 vCPUs (Intel Xeon).", "Together these used 7.4 vCPU-hours."]}}